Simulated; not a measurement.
{"formula": "CrSi", "space_group": "P2_13", "property": "magnetic moments under pressure", "method": {"name": "r²SCAN, from cells of slightly less and more volume with the shape and atoms relaxed, at 0 K", "program": "dft", "known_error": "In our tests of r²SCAN on three strongly magnetic metals, the net moment's fall with pressure was within 12% of the measured one in two of them, but three times too small in YFe₂, and in 29 crystals whose d ln m/d ln V was 1 or more, another meta-GGA found no magnetic order in half, and typically differed by a factor of two in the rest."}, "notes": ["r²SCAN can give V, Cr or Mn moments that are too large, or that the real metal lacks, and may then make it far too soft. In one test, on ten metals in which a third or more of the atoms were of those elements and had at least 1 μB, three bulk moduli were 24 to 43% below the measured ones, and the rest within 18%.", "The remaining notes are on the crystal's structure and ground state.", "r²SCAN puts the magnetic metals Cr, Fe and Co too low in energy beside many of their compounds, so one that has been made can seem unstable, most of all where that element is among its competing phases.", "r²SCAN can give a metal moments that are too large, or that the real one lacks, and can choose the wrong order."], "caution": "The crystal's structure or ground state is in some doubt; see the notes after the results.", "values": {"log_moment_slope_with_log_volume": 2.42, "hydrostatic_bulk_modulus_GPa": 158}, "structure": {"cell": {"a": 4.621}, "sites": [["Cr", "4a", 0.1114, 0.1114, 0.1114], ["Si", "4a", 0.4039, 0.4039, 0.4039]], "relaxed_in": "r²SCAN", "starting_structure": "a measured one from the Crystallography Open Database"}, "ground_state": {"method": "r²SCAN", "program": "dft", "energy_above_hull_meV_per_atom": 70, "magnetic_order": "ferrimagnetic", "kind_of_order_is_decided_in_this_method": false}, "notes_on_the_results": {"notes": ["With 2% less and more volume (steps of 0.02 in ln V), and the shape and atoms relaxed, in the same magnetic order, the pressure changes by +3.32 and −3.02 GPa, which is a bulk modulus of 158 GPa.", "The integral of the spin density's size, which is 0.97 μB per atom, changes by −4.97% when squeezed and by +4.73% when stretched, so d ln m/d ln V is 2.42. The net moment changes by +0.003 and −0.001 μB per formula unit.", "The remaining notes are on the crystal's structure and ground state.", "The magnetic order is undecided, since the lowest states are too close to rank with confidence.", "In its magnetic order, a distortion strains the crystal by up to 0.7% and shifts atoms by up to 0.05 Å, which is averaged out in the structure that is given."]}, "run_times": {"this_property": ["r²SCAN relaxation in a fixed cell, 5 runs (8 atoms, 896 k-points, spin-polarised): from 27 s (1 step) to 3.0 min (4 steps) on 16 vCPUs (AMD EPYC), summing to 6.2 min."]}}